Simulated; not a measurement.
{"step": "Al(CH3)2BrCl* → Al(CH3)2Cl* + Br*", "face": "Al₃Ti(110)", "about": "Part of a network of reactions for the thermal atomic layer deposition of Al3Ti on itself. The slab was cut from the crystal at rev-vdW-DF2's lattice (a = 3.833, c = 8.610 Å), and is 8.1 Å thick, with its lowest 57% of atoms held and Al outermost. In rev-vdW-DF2 it had the lowest surface energy of 23 endings of 9 low-index faces that aren't polar, each in its smallest cell, at chemical potentials midway between those of the film's equilibria with its two neighbouring solids. In rev-vdW-DF2's tests of this slab with Cl, CO and an adatom, a finer k-mesh than the energies' moved an energy of adsorption by up to 0.03 eV (1.9%), a wider cell (where the site was the same) by 0.007 eV (0.5%), and more held layers by 0.07 eV (4.5%), where the percentages are of those energies' mean size.", "method": "Plane-wave PAW DFT in our DFT code. rev-vdW-DF2 made the structures and vibrations, from starts that learned potentials proposed, and r²SCAN+rVV10, optB88-vdW and RPBE are single points on those structures. optB88-vdW is close kin to rev-vdW-DF2, so their agreement shows little, and RPBE has no dispersion, so it binds large fragments too weakly. A star marks what is adsorbed. Each fragment is alone in its cell on a clean face, where a film that grows is crowded and rough. Energies are electronic, with no zero-point energy unless they say so. The slab is Al66Ti18, with its lowest 48 atoms held, in a cell of 1.40 nm² by 27.5 Å, with a dipole correction. Its k-mesh is 2×2 shifted for structures and 3×3 shifted for energies, which are extrapolated from a Gaussian smearing of 0.2 eV. Each energy had a search for lower electronic states. rev-vdW-DF2's also tested for a magnet, and the other methods have spin only where it found one. Wavenumbers are with the slab held still, so by the reduced mass the stretch of a bond to one of its atoms is too low, by up to about half where that atom is much the lighter. Reactants and products are each at their lowest found, and apart, from runs that aren't among those timed here. For a metal complex that any cycle doses, a whole silane, H2, O2, O3 and N2O, that is only among the forms in which it lands from the gas. Atoms count as bonded within 1.22 times the sum of their covalent radii plus 0.1 Å, and hollows of different stacking aren't told apart.", "search": "The learned potential PET-MAD began 18 scans and 40 guesses with the bonds half made, and refined the lowest, which it also tried at 24 other places. Another learned potential climbed from 32 copies of the lowest tops. DFT tried 4 of the lowest paths, and a lower one may exist. Moves between sites and conformers are taken to be faster than the step. One calculator jumped between all these structures, which is the likely cause of any warning on its trajectory's energy.", "known_errors": ["Against 15 barriers of small molecules on Ru, Rh, Ir and NiAl, derived from measurements (three are those of functionals that match molecular beams, one of them RPBE), the mean absolute error was 0.41 eV (46% of the mean size) in rev-vdW-DF2, 0.50 (55%) in r²SCAN+rVV10, 0.35 (39%) in optB88-vdW and 0.16 (18%) in RPBE. On average rev-vdW-DF2 put the 7 from the gas 0.56 eV (77%) too low, the 5 splittings on the surface 0.29 eV (31%) too low and the 3 recombinations 0.28 eV (22%) too high. In rev-vdW-DF2, 29 differences between them of over 0.2 eV (0.87 on average) were 58% off, and 86% had the right sign. So rev-vdW-DF2 missed our pass mark (0.2 eV and 25%, with differences under 50% off and 85% right in sign). RPBE met it. Trends between faces are barely tested. No measured case had a halogen, a precursor or a large ligand, or was on Mo or a silicide.", "In all 26 whole reactions that were checked against tabulated enthalpies (of metal halides, carbonyls and RuO₄), all four methods put the way from the gaseous precursor to the film too far uphill, by a mean 1.6 to 1.9 eV a molecule (47% to 57% of the mean size). Their spread doesn't show this error, and how it's shared among the steps is unknown.", "A random 162 steps were searched again on PET-MAD alone, about three times as hard and from another seed. In rev-vdW-DF2 its top was over 0.1 eV lower (about 14% of a typical barrier) in 24, and that much higher in 11. Only 10 of the lower ones were converged saddles that lead to the products, and those were at most 0.5 eV lower.", "As a test of the program alone, VASP made r²SCAN+rVV10 single points on the same structures for 1099 steps of smaller fragments without spin. Its barriers differed from our DFT code's by a mean 0.004 eV (0.6% of their mean size), and by at most 0.03."], "outcome": "The top is a saddle that was converged on DFT's forces, with a negative curvature along its mode. DFT relaxations from its two sides gave the structures before and after it. Those could stop at 0.05 eV/Å, so either may be a shelf and no true minimum.", "top_above_the_reactants_eV": {"rev-vdW-DF2": 0.49, "r²SCAN+rVV10": 0.53, "optB88-vdW": 0.52, "RPBE": 0.6, "range": "0.11 eV, 21% of their mean size (0.04 eV without RPBE)"}, "reaction_energy_eV": {"rev-vdW-DF2": 0.06, "r²SCAN+rVV10": 0.05, "optB88-vdW": 0.18, "RPBE": 0.26, "range": "0.21 eV, 153% of their mean size (0.13 eV without RPBE)", "signs": "agree"}, "rates": {"about": "By transition-state theory, at kT/h over the highest in free energy of the top and the two sides, with no tunnelling, diffusion or count of equivalent paths. Where two fragments meet, a constant is per site, and is to be multiplied by both coverages. The adsorbate's atoms vibrate harmonically on a rigid slab, with imaginary modes and those under 50 cm⁻¹ raised to that, which understates the entropy of what is loosely bound.", "°C": [200, 300, 400], "forward": {"rev-vdW-DF2_zero_point_change_to_the_top_eV": -0.01, "rev-vdW-DF2_prefactor_over_the_top_at_300_°C_per_s": "4.0e+12", "log10_rate_constant_per_s": {"rev-vdW-DF2": [7.5, 8.4, 9.0], "r²SCAN+rVV10": [7.0, 8.0, 8.7], "optB88-vdW": [7.2, 8.2, 8.8], "RPBE": [6.3, 7.5, 8.2], "range": [1.2, 0.9, 0.8], "range_without_RPBE": [0.5, 0.4, 0.3]}}, "backward": {"rev-vdW-DF2_zero_point_change_to_the_top_eV": 0.02, "rev-vdW-DF2_prefactor_over_the_top_at_300_°C_per_s": "2.9e+12", "log10_rate_constant_per_s": {"rev-vdW-DF2": [7.6, 8.5, 9.0], "r²SCAN+rVV10": [7.0, 8.0, 8.6], "optB88-vdW": [8.7, 9.3, 9.8], "RPBE": [8.6, 9.3, 9.7], "range": [1.7, 1.3, 1.2], "range_without_RPBE": [1.7, 1.3, 1.2]}}}, "in_rev-vdW-DF2": {"apart": {"Al(CH3)2BrCl*": "Br to 1 Al; Cl to 1 Al", "Al(CH3)2Cl*": "Al to 4 Al and 1 Ti; Cl to 2 Al", "Br*": "Br to 2 Al"}, "along_the_path": {"before": {"eV_against_the_top_on_the_structures_mesh": -0.3, "parting_Al1–Br2_Å": 2.5, "bonded": "Br to 1 Al; Cl to 1 Al"}, "top": {"eV_against_the_top_on_the_structures_mesh": 0.0, "parting_Al1–Br2_Å": 2.73, "bonded": "Br to 1 Al; Cl to 1 Al"}, "after": {"eV_against_the_top_on_the_structures_mesh": -0.51, "parting_Al1–Br2_Å": 3.78, "bonded": "Al to 2 Al and 1 Ti; Br to 2 Al; Cl to 1 Al"}}, "at_the_top": {"bonds_to_the_slab_Å": {"Br2–Al(s)": [2.47], "Cl11–Al(s)": [2.33]}, "own_bonds_Å": {"Al1–Br2": 2.73, "Al1–C3": 1.96, "Al1–C7": 1.96, "Al1–Cl11": 2.45}, "bader_charge_e": -0.98, "bader_charges_e": {"Al1": 2.15, "Br2": -0.81, "C3": -0.71, "C7": -0.72, "Cl11": -0.89}, "work_function_eV": {"clean": 4.3, "with_it": 4.48}, "largest_move_of_a_slab_atom_Å": 0.14, "wavenumbers_cm-1": "65i 21 27 39 44 89 98 98 121 135 138 178 185 216 236 527 583 671 681 699 710 1173 1180 1388 1391 1398 1400 2915 2928 2984 2999 3018 3026", "structure_Å": "Al1 0.00 0.00 2.96; Br2 -1.71 -2.09 2.55; C3 -1.40 0.97 3.93; H4 -1.96 0.29 4.59; H5 -2.13 1.43 3.24; H6 -0.96 1.78 4.53; C7 1.55 -1.13 3.37; H8 1.32 -2.20 3.42; H9 1.94 -0.81 4.36; H10 2.37 -0.97 2.65; Cl11 1.33 1.99 2.46; Al(s) -1.39 -2.46 0.13; Al(s) 1.33 1.83 0.13"}}, "run_times": ["a search for a fragment's poses with the learned potential PET-MAD (95 atoms): 615 s on 16 vCPUs (Intel Xeon).", "a search for a step's saddles with the learned potential PET-MAD (95 atoms): 1,295 s on 16 vCPUs (AMD EPYC).", "rev-vdW-DF2 search for a saddle and its ends in our DFT code, with the learned potential PET-MAD choosing the steps, 2 runs (95 atoms): 822 to 945 s each on 16 vCPUs (AMD EPYC, Intel Xeon).", "rev-vdW-DF2 relaxation of a slab in our DFT code (84 atoms): 22 s on 16 vCPUs (AMD EPYC).", "rev-vdW-DF2 single point on a slab in our DFT code, with a search for lower electronic states, 3 runs (84 to 95 atoms): 15 to 220 s each on 16 vCPUs (AMD EPYC).", "r²SCAN+rVV10 single point on a slab in our DFT code, with a search for lower electronic states, 2 runs (84 to 95 atoms): 85 to 112 s each on 16 vCPUs (AMD EPYC).", "optB88-vdW single point on a slab in our DFT code, with a search for lower electronic states, 2 runs (84 to 95 atoms): 29 to 39 s each on 16 vCPUs (AMD EPYC).", "RPBE single point on a slab in our DFT code, with a search for lower electronic states, 2 runs (84 to 95 atoms): 21 to 72 s each on 16 vCPUs (AMD EPYC, Intel Xeon).", "searches for saddles and their ends with a learned potential, and not DFT (95 atoms): 14 s on one shared H100.", "rev-vdW-DF2 force constants of an adsorbate by finite differences in our DFT code, 2 runs (95 atoms): 370 to 462 s each on 16 vCPUs (AMD EPYC)."]}